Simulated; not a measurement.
{"formula": "C10H16N2O4", "space_group": "P2_1/c", "property": "electric field gradients and quadrupole couplings", "method": {"name": "r²SCAN+rVV10", "program": "dft", "known_error": "In our tests on 74 crystals, 83 quadrupole couplings of various elements lay typically 10% from the measured ones, and within 25% four times in five, though small ones can be far off."}, "notes": ["The gradients are for atoms at rest. Vzz is the tensor's principal value of largest size. A coupling is the size of eQVzz/h, for the isotope's tabulated quadrupole moment Q (Stone, IAEA, INDC(NDS)-0833, 2021). A site's number counts its element's sites in the structure's order.", "Our tests had no ²H, and no ¹⁴N in a molecule. Where water or a CH₃, NH₃ or NH₄ group turns, a measured coupling is an average, and can be far smaller.", "The remaining notes are on the crystal's structure and ground state.", "In a crystal of molecules, the gap in r²SCAN+rVV10 was typically 35 to 45% narrower than by G₀W₀ in our tests."], "caution": "Some of these results are doubtful; see the notes after them.", "structure": {"cell": {"a": 4.962, "b": 5.232, "c": 21.865, "beta": 102.72}, "sites": [["C", "4e", 0.0533, 0.1956, 0.04], ["C", "4e", 0.103, 0.5629, 0.1848], ["C", "4e", 0.1897, 0.1686, 0.9914], ["C", "4e", 0.289, 0.7957, 0.1911], ["C", "4e", 0.4411, 0.6789, 0.639], ["H", "4e", 0.0643, 0.0746, 0.3569], ["H", "4e", 0.0115, -0.0452, 0.7256], ["H", "4e", 0.1025, 0.1456, 0.5723], ["H", "4e", 0.1701, 0.5283, 0.6915], ["H", "4e", 0.2208, 0.1104, 0.6811], ["H", "4e", 0.3442, 0.1955, 0.484], ["H", "4e", 0.299, -0.0301, 0.8912], ["H", "4e", 0.4421, 0.7945, 0.2356], ["O", "4e", 0.3914, -0.022, 0.854], ["O", "4e", 0.413, 0.6744, 0.0948], ["N", "4e", 0.1365, 0.5267, 0.4514]], "relaxed_in": "r²SCAN+rVV10", "starting_structure": "a measured one from the Crystallography Open Database"}, "values": {"sites": {"C1": {"Vzz_1e21_V_per_m2": 3.34, "asymmetry": 0.76}, "C2": {"Vzz_1e21_V_per_m2": 0.78, "asymmetry": 0.14}, "C3": {"Vzz_1e21_V_per_m2": 3.31, "asymmetry": 0.72}, "C4": {"Vzz_1e21_V_per_m2": 0.65, "asymmetry": 0.27}, "C5": {"Vzz_1e21_V_per_m2": 3.96, "asymmetry": 0.84}, "H1": {"Vzz_1e21_V_per_m2": 2.78, "asymmetry": 0.02, "isotope": "2H", "quadrupole_coupling_size_MHz": 0.192, "highest_NQR_line_MHz": 0.145}, "H2": {"Vzz_1e21_V_per_m2": 2.85, "asymmetry": 0.02, "isotope": "2H", "quadrupole_coupling_size_MHz": 0.197, "highest_NQR_line_MHz": 0.149}, "H3": {"Vzz_1e21_V_per_m2": 2.71, "asymmetry": 0.06, "isotope": "2H", "quadrupole_coupling_size_MHz": 0.187, "highest_NQR_line_MHz": 0.143}, "H4": {"Vzz_1e21_V_per_m2": 2.74, "asymmetry": 0.03, "isotope": "2H", "quadrupole_coupling_size_MHz": 0.189, "highest_NQR_line_MHz": 0.143}, "H5": {"Vzz_1e21_V_per_m2": 2.81, "asymmetry": 0.03, "isotope": "2H", "quadrupole_coupling_size_MHz": 0.194, "highest_NQR_line_MHz": 0.147}, "H6": {"Vzz_1e21_V_per_m2": 2.76, "asymmetry": 0.04, "isotope": "2H", "quadrupole_coupling_size_MHz": 0.191, "highest_NQR_line_MHz": 0.145}, "H7": {"Vzz_1e21_V_per_m2": 2.13, "asymmetry": 0.16, "isotope": "2H", "quadrupole_coupling_size_MHz": 0.147, "highest_NQR_line_MHz": 0.116}, "H8": {"Vzz_1e21_V_per_m2": 2.74, "asymmetry": 0.03, "isotope": "2H", "quadrupole_coupling_size_MHz": 0.19, "highest_NQR_line_MHz": 0.143}, "O1": {"Vzz_1e21_V_per_m2": 12.3, "asymmetry": 0.24, "isotope": "17O", "quadrupole_coupling_size_MHz": 7.62, "highest_NQR_line_MHz": 2.26}, "O2": {"Vzz_1e21_V_per_m2": -14.8, "asymmetry": 0.06, "isotope": "17O", "quadrupole_coupling_size_MHz": 9.18, "highest_NQR_line_MHz": 2.75}, "N": {"Vzz_1e21_V_per_m2": -8.98, "asymmetry": 0.47, "Vzz_axis": "at 58° to its shortest bond (to C)", "isotope": "14N", "quadrupole_coupling_size_MHz": 4.44, "highest_NQR_line_MHz": 3.85}}}, "ground_state": {"method": "r²SCAN+rVV10", "program": "dft", "energy_above_hull_meV_per_atom": 155, "magnetic_order": "none"}, "notes_on_the_results": {"notes": ["By Löwdin's projections, N's p orbital along the axis of Vzz holds 1.56 electrons, and the two across it 1.15 each on average. These counts move charge from anions to cations, so they compare only between sites with like neighbours, and to about 0.03 electron. In our tests such counts followed large changes of a gradient, but not always those of about 10%.", "Where the asymmetry is near 1, Vzz's sign and axis say little.", "The remaining notes are on the crystal's structure and ground state.", "Its volume ends 10% smaller and its cell's c ends 7% shorter than in the measured structure from which it began. The calculation leaves out thermal and zero-point expansion."]}, "run_times": {"this_property": ["r²SCAN+rVV10 single point with electric field gradients (64 atoms, 72 k-points): 10 s on 16 vCPUs (AMD EPYC).", "r²SCAN+rVV10 single point (64 atoms, 72 k-points): 16 s on 16 vCPUs (AMD EPYC).", "Together these used 6.9 vCPU-minutes."]}}